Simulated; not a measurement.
{"formula": "Sr5Pt2Ga5", "space_group": "C2/m", "property": "optical response and colour of a metal", "method": {"name": "r²SCAN", "program": "dft", "known_error": "In our tests on 21 metals, its reflectance near 633 nm missed the measured one by 4 percentage points in the median, but by 19 to 28 in copper, TiN and AuAl₂, and in an earlier test by 38 in VN."}, "notes": ["The spectrum is that of independent particles, without local fields or spin–orbit coupling. The free electrons' damping isn't calculated, but taken as 0.1 eV. The transitions between bands are smeared by 0.1 eV, and their lifetimes, which would smooth peaks and dips, are left out.", "A reflectance is a flat surface's at normal incidence, and the colour is that of its mirror reflection in daylight. They and ε are means over polarisations. The film is free-standing and has that mean ε, and the sunlight is AM1.5G. The sphere is far smaller than the wavelength, and a value for a range is a mean over photon energy.", "The lowest plasmon is taken as the first energy at which ε₁ rises through zero with an ε₂ under 2, or under 5 if that zero is sharp. The strongest peak of energy loss can lie far higher. Over 8 eV ε₁ often grazes zero, so the plasmon can be many eV wide, and another zero could have counted. Its energy hasn't been tested against measurement."], "values": {"unscreened_plasma_energy_of_free_electrons_eV": 3.21, "least_unscreened_plasma_energy_over_polarisations_eV": 2.27, "polarisation_of_plasmon_and_onset": "in the direction in which the crystal conducts best", "lowest_plasmon_eV": 11.16, "interband_onset_eV": null, "reflectance_percent": {"450 nm": 49, "550 nm": 55, "633 nm": 60, "650 nm": 62}, "permittivity_at_633_nm": {"ε1": -6.7, "ε2": 9.5}, "interband_ε2": {"0.5 eV": 71, "0.75 eV": 40, "1 eV": 27, "1.25 eV": 19, "1.5 eV": 15, "2 eV": 9.2, "3 eV": 4.9, "5 eV": 3.4}, "plasmonic_quality_−ε1/ε2_at_633_nm": 0.71, "colour_CIELAB": {"L*": 79, "a*": 2, "b*": 7, "C*": 7}, "sunlight_absorbed_by_an_opaque_piece_percent": 37, "daylight_through_a_10_nm_film_percent": 43, "width_of_hyperbolic_range_eV": 0.0, "absorption_of_a_small_sphere_in_water_um2_per_um3": {"400 to 700 nm": 35, "700 to 1350 nm": 6.7}, "mean_interband_ε2_from_800_to_2500_nm": 30}, "structure": {"cell": {"a": 16.204, "b": 4.344, "c": 12.075, "beta": 128.38}, "sites": [["Sr", "2a", 0, 0, 0], ["Sr", "4i", 0.3072, 0, 0.4225], ["Sr", "4i", 0.3724, 0, 0.175], ["Pt", "4i", 0.3925, 0, 0.7384], ["Ga", "2c", 0, 0, 0.5], ["Ga", "4i", 0.0622, 0, 0.316], ["Ga", "4i", 0.2929, 0, 0.8362]], "relaxed_in": "r²SCAN", "starting_structure": "a calculated one from the Alexandria database"}, "ground_state": {"method": "r²SCAN", "program": "dft", "energy_above_hull_meV_per_atom": 120, "magnetic_order": "none"}, "notes_on_the_results": {"notes": ["The free electrons' plasma energy is 3.21 eV (4.1 along b, 3.0 at 13° from a and 2.3 at 51° from c). The plasmon is given for light polarised in the direction in which the crystal conducts best. That polarisation's ε₁ first rises through zero at 5.47 eV, but with an ε₂ of 3.1 that is too damped to count as a plasmon. With such a loss a zero counts only if its width is under a fifth of its energy, and this one's width is more than that energy. The lowest zero that is sharp, or has little loss, is the plasmon at 11.16 eV.", "For light polarised in the direction in which the crystal conducts best, the ε₂ of the transitions between bands is already over 1 at 0.3 eV, the lowest energy that is looked at, so no onset is given. A clear window, in which it stays under 1 just above the plasmon, is looked for only where the plasmon lies under 5 eV.", "At 633 nm, depending on the polarisation, the reflectance runs from 55 to 63%, a contrast of 7 points by the unrounded values.", "The absorption of a small sphere of it in water has no strong, clear peak between 0.5 and 5 eV, but rises to 96 μm² per μm³ by 5 eV. The sphere's plasmon needs ε₁ near −3.5 and a small ε₂.", "From 4.70 eV to 7.60 eV, ε₁ is negative for one polarisation and positive for another, and that is the widest of several such stretches. But to count as hyperbolic it has to be larger in size than ε₂ in both, and no such range is 0.05 eV wide. Within that stretch it comes nearest at 6.26 eV, where ε is −1.0 + 2.5i at 19° from a and 1.3 + 3.0i at 58° from c."]}, "run_times": {"this_property": ["r²SCAN single point with independent-particle optics (12 atoms, 180 k-points, 90-point k-mesh for the optics, 204 bands, k·p interpolation between the k-points): 76 s on 16 vCPUs (AMD EPYC)."]}}